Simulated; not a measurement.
{"formula": "Ca4Al6O13", "space_group": "I-43m", "property": "point defect", "of": {"defect": "Mg on Al's site"}, "method": {"name": "r²SCAN supercell at one k-point, searched from several starting structures in PBEsol, corrected for its size, and set against HSE06's band edges", "program": "VASP 6.6.1, with our DFT code for the band edges and the permittivity, and pydefect 0.10.1 for the correction", "known_error": "Twenty-four acceptors' levels were 0.26 eV from measured ones on average, and mostly too deep; formation energies were 0.5 eV off for Schottky and Frenkel pairs, nearly all in halides, and a like calculation of neutral oxygen vacancies was 0.8 eV off."}, "notes": ["Only the nearest neighbours are listed, so longer bonds may be left out.", "The remaining notes are on the crystal's structure and ground state.", "The gap in r²SCAN is typically 20 to 30% too narrow, by our tests."], "caution": "Some of these results are doubtful; see the notes after them.", "values": {"stable_charges": null, "transition_levels": null, "formation_energy_with_fermi_level_at_valence_band_top_eV": null, "formation_energy_with_fermi_level_in_mid_gap_eV": null}, "structure": {"cell": {"a": 8.795}, "sites": [["Ca", "8c", 0.1538, 0.1538, 0.1538], ["Al", "12d", 0.25, 0.5, 0], ["O", "2a", 0, 0, 0], ["O", "24g", 0.1397, 0.1397, 0.4101]], "relaxed_in": "r²SCAN", "starting_structure": "a calculated one from the Materials Project"}, "ground_state": {"method": "r²SCAN", "program": "our DFT code", "energy_above_hull_meV_per_atom": 38, "magnetic_order": "none"}, "notes_on_the_results": {"notes": ["Charges from +3 to −1 were calculated, in a supercell of 92 atoms whose images lie 12.4 Å apart. There, at one mean-value k-point, away from Γ, VASP relaxed 16 defect structures with PBEsol, and then, with r²SCAN, the best at each charge that the defect held. A relaxation stops, often at its first step in the second functional, once it is predicted to gain under 4 meV more in the first or 8 meV in the second, and that gain is counted. One that runs out of steps may have up to 50 meV left. The size correction (after Kumagai and Oba) uses a static permittivity of 6.4.", "The band edges are HSE06's, by our DFT code, 5.6 eV apart. Aligned by the mean electrostatic potential, HSE06's valence-band top lies 0.78 eV below r²SCAN's, and its conduction-band bottom 0.28 eV above r²SCAN's, whose gap is 4.50 eV with the supercell's settings. Unless it is said below, a deep level stays put while those edges move, so its depth changes by that edge's shift.", "The defect's levels aren't settled, since at a charge of +3 and +2 a run didn't finish or didn't settle.", "The study goes on without counting those runs of the defect, so none of the numbers below is settled. That leaves no calculated state at a charge of +3, though one there may be stable. It may lie far lower, so any formation energy below may be far too high, and any charge beyond those that were calculated is a guess. As the Fermi level rises through the gap, the defect's charge goes from 0 to −1. (0/−1) lies 2.11 eV above the valence-band top and 3.45 eV below the conduction-band bottom: its hole traps itself on a single O (one with 1 Al, 1 Ca and 1 Mg neighbours). That comes from the closed shell's own orbital, counted from the band edge, which avoids the self-interaction that spreads such a carrier. This level moves with that edge, so HSE06's shift is no part of its depth. A missing state could only deepen the acceptor level.", "At a charge of −1, it has 4 O at 1.92 Å, where Al had 4 O at 1.75 Å. At a charge of 0 the defect has the trapped hole. 87% of its orbital is on one O. The O's bond to Al, of 1.72 Å, lengthens by 0.10 Å, its bond to Mg, of 1.92 Å, lengthens by 0.11 Å, and its bond to Ca, of 2.17 Å, lengthens by 0.23 Å.", "Formation energy, not settled: 1.53 eV with the Fermi level in mid-gap (2.19 eV at the valence-band top and −1.25 eV at the conduction-band bottom), under the conditions of growth that favour the defect most, with chemical potentials, counted from the elements at 0 K, of −4.88 eV for Mg and −6.75 eV for Al, in equilibrium with O₂ gas at 1000 K and 1 bar, solid Ca₅Al₆O₁₄ from the Materials Project and solid MgAl₂O₄ from the Materials Project. Where the energy is below zero, the defect would form until it had moved the Fermi level. These energies put the crystal 38 meV per atom above its competing phases of other formulas, so it is taken as level with them, which narrows the chemical potentials' range or fixes them.", "At a charge of 0 the defect can capture an electron from the conduction-band bottom, which frees 3.45 eV. Its luminescence isn't settled, since its levels aren't, so these numbers are only for information. The atoms then move, by 2.3 amu^½ Å in mass-weighted distance, and give 1.23 eV to phonons, so the emission peaks at 2.22 eV. Of that relaxation, 0.39 eV is the correction for the cell's size, mostly for the ions' polarisation beyond it. The motion and its forces are only those within the cell. By the forces that set off that motion, the phonons' mean energy is 65 meV, and so the Huang–Rhys factor is 19. That makes the band 0.67 eV wide at half its height in the cold, and 0.72 eV at 300 K. The two states' parabolas cross 1.0 eV up, which is the classical barrier to capture without light. Any error in HSE06's gap passes into these energies.", "At a charge of +3 and +2 at least one starting structure didn't settle, or rearranged the whole cell, and is left out.", "The remaining notes are on the crystal's structure and ground state.", "Learned potentials relaxed some other structures of this formula and put them higher, and DFT didn't calculate them, so one may still be lower."]}, "run_times": {"this_property": ["Our DFT code, r²SCAN single point (23 atoms, 3×3×3 k-mesh): 8 s on 4 vCPUs (AMD EPYC).", "Our DFT code, HSE06 single point with band energies (23 atoms, 3×3×3 k-mesh, bands at 1 k-point): 30 s on 16 vCPUs (AMD EPYC).", "Our DFT code, r²SCAN single point with band energies (23 atoms, 4×4×4 k-mesh, bands at 4 k-points): 10 s on 4 vCPUs (AMD EPYC).", "Our DFT code, r²SCAN DFPT Γ-point phonons, permittivity and Born charges with their ground state (23 atoms, 3×3×3 k-mesh, further k-points of its own for the field's response): 35 s on 16 vCPUs (AMD EPYC).", "pydefect, finite-size charge corrections, 20 runs: 2 to 3 s each on 4 vCPUs, summing to 46 s.", "Its runs, timed or not, include those on the perfect crystal, and any on an element, but not those behind its hull of competing phases."]}}